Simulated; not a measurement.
{"title": "InCH₃(g) → InCH₃*, on GaAs(111)B-2×2", "sort": "adsorption of a growth species", "process": "epitaxy on GaAs from the vapour, or its doping, pretreatment or contamination", "equation": "InCH₃(g) → InCH₃*", "surface": "GaAs(111)B-2×2: one As trimer and one rest atom in each 2×2 unit. It is clean. In the equation, * marks a group on the surface.", "molecules": ["monomethylindium"], "series": [{"series": "adsorption of a growth species, as the reaction changes (crystal: GaAs; face: (111)B-2×2; cover: none)", "what_changes": "the reaction", "here": "InCH₃(g) → InCH₃*"}, {"series": "adsorption of a growth species, as the face changes (reaction: InCH₃(g) → InCH₃*; crystal: GaAs; cover: none)", "what_changes": "the face", "here": "(111)B-2×2"}, {"series": "adsorption of a growth species, as the crystal changes (reaction: InCH₃(g) → InCH₃*; face: (111)B-2×2; cover: none)", "what_changes": "the crystal", "here": "GaAs"}], "method": {"slab": "The slab has 6 atomic layers, and was built at the bulk's r²SCAN+rVV10 lattice constants. Its lowest two layers are held, as is the underside's ending of H on three dangling bonds in four and AsH₃ on the fourth. The top's reconstruction and cover were chosen, and weren't tested against others. For this record DFT relaxed all but the 45 held atoms of the slab's 102 (Ga₃₆As₄₈H₁₈), in a periodic cell of 13.83 by 13.83 Å at 60° (1.66 nm²) that is 27.5 Å high.", "dft": "Plane-wave PAW DFT in our DFT code, with a cutoff of 510 eV (around which the plane waves fade out), a 2×2 mesh of k-points shifted from Γ by 0.5 and 0.5 of a step, Gaussian smearing of 0.02 eV and a dipole correction. Each gas is one molecule in a box, at the same cutoff. Structures were converged on r²SCAN+rVV10's own forces, to 0.03 eV/Å unless a doubt says otherwise, by our optimiser, in which a learned potential only chooses the next point. Each energy is then a single point with a search for lower electronic states, magnetic ones included. The values in HSE06-D3(BJ), rev-vdW-DF2, RPBE and ωB97M-V are such single points on r²SCAN+rVV10's structures, and not those methods' own minima or saddles. RPBE has no dispersion term, so can put a state that dispersion binds, as it does a large adsorbed molecule, far too high.", "search": "Where a state's sites or forms were searched, that was done with the potential PET-MAD (PET-MAD-S 1.6, learned from r²SCAN without spin), with D3(BJ) added. DFT relaxed the lowest few, and its lowest is given, passing over any that were seen to have split or swapped atoms. A lower form may exist."}, "known_errors": ["This sort of step hasn't been checked against measurements. Where 17 of our saddles' energies from the gas were set against experiments, mostly for small molecules on silicon and metals, r²SCAN+rVV10 was off by 0.38 eV on average (70% of their mean size), and too low in 16. On the same structures the error was 0.30 eV (55%) in rev-vdW-DF2, 0.28 eV (51%) in RPBE.", "On our structures, mostly of non-metals, VASP's single points repeated 133 of r²SCAN+rVV10's barriers to 0.008 eV on average (1% of their mean size), and 159 reaction energies to 0.012 eV (1%). A finer k-mesh moved such values by under 0.01 eV on average (under 1%), and by 0.17 eV at most.", "Energies are electronic ones, extrapolated to no smearing, with no zero-point, thermal or entropy terms and no spin–orbit coupling. They hold for this slab and coverage, and the slab's size wasn't varied for this case."], "doubts": ["Some of these results are doubtful; see the notes after them."], "values": [{"quantity": "adsorption energy", "definition": "The energy with the molecule in the lowest place that was found, less that of the surface and the molecule apart, so it's negative where it binds. No path from the gas was calculated.", "eV": {"r²SCAN+rVV10": -1.83, "HSE06-D3(BJ)": -2.0, "rev-vdW-DF2": -1.45, "RPBE": -0.83, "ωB97M-V": -1.72}, "agreement": "The slab's 4 methods with dispersion agree on the sign, and span 0.55 eV, or 30% of r²SCAN+rVV10's value. RPBE, without dispersion, has the same sign as r²SCAN+rVV10."}], "states": {"about": "All of these are r²SCAN+rVV10's, unless a key names another method. An atom's number is its place in the cell, and a bonded neighbour is any atom within about 1.3 times the sum of the covalent radii, which at a saddle can be a mere contact. Bader's charges are left out where their basins were doubtful, and on a slab with covalent bonds between like atoms, where their signs can mislead. Löwdin's are on another scale, and are too positive by the electrons that their orbitals miss, as their mean shows. A slab's gap and edges are those of the whole thin slab at its k-points, surface states and underside included, so they aren't the material's own. Those points omit Γ, so they can overstate even the slab's gap, and serve only to compare states. Where a molecule has no bound empty level, its LUMO is a state of its box. The dipole is the whole cell's, and is positive where its positive end is on top.", "each": [{"state": "the surface", "formula": "Ga₃₆As₄₈H₁₈", "forms_relaxed_by_dft": 1, "loewdin_charges_e": {"mean of all atoms": 0.03}, "gap_eV": {"r²SCAN+rVV10": 1.77, "HSE06-D3(BJ)": 2.15}, "band_edges_from_the_vacuum_eV": {"r²SCAN+rVV10": {"highest_filled": -5.31, "lowest_empty": -3.54}, "HSE06-D3(BJ)": {"highest_filled": -5.48, "lowest_empty": -3.33}}, "dipole_e_Å": -1.54}, {"state": "InCH₃ in the gas", "formula": "InCH₃", "bonded_neighbours_Å": {"In1": "C2 2.23", "C2": "H4 1.09, H5 1.09, H3 1.09, In1 2.23"}, "loewdin_charges_e": {"In1": 0.42, "C2": -0.84, "mean of all atoms": 0.03}, "homo_lumo_gap_eV": {"r²SCAN+rVV10": 2.76, "HSE06-D3(BJ)": 3.22}}, {"state": "InCH₃ on the surface", "formula": "Ga₃₆InAs₄₈CH₂₁", "forms_relaxed_by_dft": 5, "bonded_neighbours_Å": {"In103": "C104 2.17, As102 2.71, As101 2.71, As2 2.95", "C104": "H106 1.09, H107 1.09, H105 1.09, In103 2.17"}, "loewdin_charges_e": {"In103": 0.51, "C104": -0.75, "mean of all atoms": 0.03}, "gap_eV": {"r²SCAN+rVV10": 1.44, "HSE06-D3(BJ)": 1.87}, "band_edges_from_the_vacuum_eV": {"r²SCAN+rVV10": {"highest_filled": -5.03, "lowest_empty": -3.58}, "HSE06-D3(BJ)": {"highest_filled": -5.25, "lowest_empty": -3.38}}, "dipole_e_Å": -1.54, "positions_Å": "As2 11.45 -0.12 16.66; As101 11.20 -4.34 18.51; As102 7.93 -2.46 18.50; In103 10.51 -1.75 18.92; C104 11.24 -0.48 20.52; H105 11.07 -0.96 21.49; H106 12.31 -0.31 20.37; H107 10.71 0.47 20.48"}]}, "notes_on_the_results": {"doubts": ["With the molecule on it, the slab's own As101–As102 parted, so the adsorption energy includes that opening."]}, "run_times": ["relaxations with the learned potential PET-MAD and D3(BJ) (107 atoms): 227 s on 8 vCPUs (AMD EPYC).", "r²SCAN+rVV10 relaxation in our DFT code, with the learned potential PET-MAD choosing the steps, 6 runs (102 to 107 atoms): 146 to 692 s each on 16 vCPUs (AMD EPYC, Intel Xeon).", "r²SCAN+rVV10 single point in our DFT code, with a search for lower electronic states, 6 runs (102 to 107 atoms): 242 to 726 s each on 16 vCPUs (AMD EPYC, AMD EPYC 9755, Intel Xeon).", "rev-vdW-DF2 single point in our DFT code, with a search for lower electronic states, 2 runs (102 to 107 atoms): 202 to 296 s each on 16 vCPUs (AMD EPYC, Intel Xeon).", "RPBE single point in our DFT code, with a search for lower electronic states, 2 runs (102 to 107 atoms): 167 to 438 s each on 16 vCPUs (Intel Xeon).", "HSE06-D3(BJ) single point in our DFT code, with a search for lower electronic states (102 atoms): 1,601 s on 32 vCPUs (Intel Xeon).", "ωB97M-V single point in our DFT code, with a search for lower electronic states (102 atoms): 4,064 s on 32 vCPUs (Intel Xeon).", "r²SCAN+rVV10 relaxation of a molecule in our DFT code, with the learned potential PET-MAD choosing the steps (5 atoms): 15 s on 8 vCPUs (AMD EPYC).", "r²SCAN+rVV10 single point of a molecule in our DFT code, with a search for lower electronic states (5 atoms): 22 s on 8 vCPUs (AMD EPYC).", "rev-vdW-DF2 single point of a molecule in our DFT code, with a search for lower electronic states (5 atoms): 11 s on 8 vCPUs (AMD EPYC).", "RPBE single point of a molecule in our DFT code, with a search for lower electronic states (5 atoms): 6 s on 8 vCPUs (AMD EPYC).", "HSE06-D3(BJ) single point of a molecule in our DFT code, with a search for lower electronic states (5 atoms): 13 s on 8 vCPUs (AMD EPYC).", "ωB97M-V single point of a molecule in our DFT code, with a search for lower electronic states (5 atoms): 35 s on 8 vCPUs (AMD EPYC).", "HSE06-D3(BJ) single point in our DFT code, with a search for lower electronic states (107 atoms): 39 s on one H100.", "ωB97M-V single point in our DFT code, with a search for lower electronic states (107 atoms): 105 s on one H100."]}